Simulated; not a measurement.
{"formula": "BaCoRuO6", "space_group": "P312", "property": "effective masses", "method": {"name": "r²SCAN+U without spin–orbit coupling or phonons, as the bare bands' conductivity masses, averaged over each edge's carriers at 300 K", "program": "The DFT code and BoltzTraP2 26.3.1", "known_error": "We have no test on magnets, whose masses depend strongly on the functional and the U."}, "notes": ["A carrier's mass is the harmonic mean over directions.", "The distance to the next band is the least at one k-point, among the states within 0.1 eV of the edge.", "The moments are held in their order, which a real crystal may have lost at 300 K. Another order, even of nearly the same energy, can halve or double a heavy mass.", "These masses can depend strongly on the U, and with the same U two codes differed by a quarter in one of our tests. Real carriers in such a crystal may hop as small polarons, which are left out.", "The remaining notes are on the crystal's structure and ground state.", "r²SCAN+U can choose the wrong magnetic order, or give one to a crystal that really has none."], "caution": "Some of these results are doubtful; see the notes after them.", "structure": {"cell": {"a": 5.057, "c": 5.642}, "sites": [["Ba", "1a", 0, 0, 0], ["Co", "1d", "1/3", "2/3", 0.5], ["Ru", "1f", "2/3", "1/3", 0.5], ["O", "6l", 0.0024, 0.3978, 0.6873]], "relaxed_in": "r²SCAN+U (U = 2.3 eV on Co)", "starting_structure": "a calculated one from the Alexandria database"}, "values": {"electron_mass_mₑ": 2.0, "electron_masses_by_direction_mₑ": {"in the ab plane": 1.4, "along c": 14}, "electron_density_of_states_mass_mₑ": 3.1, "effective_density_of_conduction_states_at_300_K_per_cm3": 1.4e+20, "distance_to_the_next_conduction_band_of_its_spin_eV": 0.0, "hole_mass_mₑ": 2.2, "hole_masses_by_direction_mₑ": {"in the ab plane": 1.5, "along c": 14}, "hole_density_of_states_mass_mₑ": 3.3, "effective_density_of_valence_states_at_300_K_per_cm3": 1.5e+20, "distance_to_the_next_valence_band_of_its_spin_eV": 0.17}, "ground_state": {"method": "r²SCAN+U", "program": "dft", "energy_above_hull_meV_per_atom": 45, "magnetic_order": "antiferromagnetic"}, "notes_on_the_results": {"notes": ["Two bands of one spin meet at the conduction bottom.", "The gap of these bands, 0.43 eV, is well under HSE06's, 1.11, but HSE06 can overstate the gaps of such compounds, so either may be the nearer.", "The real crystal may be a metal, without these band edges.", "The magnetic cell is twice as large as the crystal's primitive cell. That folds the bands, so the next band can be the same one, brought from another wavevector.", "The remaining notes are on the crystal's structure and ground state.", "The crystal has moments on Ru, which has no U, and in our tests on such compounds the gap in r²SCAN+U was typically a third of HSE06's.", "The ground state leaves out spin–orbit coupling, which is strong on Ru, and can change or remove the moments, and with them the order and any gap."]}, "run_times": {"this_property": ["r²SCAN+U single point with band energies, 6 runs (18 atoms, 256 k-points, spin-polarised): from 24 s (bands at 17 k-points) to 82 s (bands at 320 k-points) on 16 vCPUs (AMD EPYC), summing to 4.7 min.", "BoltzTraP2, band interpolation and Boltzmann transport (18 atoms, 16 bands, 128 irreducible k-points): 10 s on 4 vCPUs (AMD EPYC).", "Together these used 76 vCPU-minutes."]}}